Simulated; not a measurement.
{"formula": "C11H10N2O3", "space_group": "P2_1/m", "property": "spin–orbit splittings at the band edges", "method": {"name": "r²SCAN with spin–orbit coupling", "program": "dft", "known_error": "In our tests on 11 semiconductors with no atom heavier than tellurium, r²SCAN's split-off energies were typically 5% under the measured ones (in Carrier and Wei, arXiv:cond-mat/0403409), while its gaps are usually too narrow, and its spin splittings have had only one test against measurement (Sakano et al., arXiv:1205.3005)."}, "notes": ["The bands, and so the gap, were made self-consistent with spin–orbit coupling, with no atom moved.", "The crystal has an inversion, which with time reversal keeps every level twofold, so no band's spins are split."], "caution": "The crystal's structure or ground state is in some doubt; see the notes after the results.", "values": {"r²SCAN_gap_without_the_coupling_eV": 1.75, "r²SCAN_gap_with_the_coupling_eV": 1.75, "valence_top_at": "Γ", "conduction_bottom_at": "Γ", "valence_spin_splitting_meV": 0, "valence_spin_splitting_coefficient_α_eV_Å": 0, "conduction_spin_splitting_meV": 0, "conduction_spin_splitting_coefficient_α_eV_Å": 0}, "structure": {"cell": {"a": 3.943, "b": 12.031, "c": 10.197, "beta": 93}, "sites": [["C", "2e", 0.0471, 0.25, 0.3924], ["C", "2e", 0.6762, 0.25, 0.7345], ["C", "2e", 0.73, 0.25, 0.2252], ["C", "4f", 0.0355, 0.6453, 0.0893], ["C", "4f", 0.1008, 0.6615, 0.6862], ["C", "4f", 0.362, 0.1515, 0.5612], ["C", "4f", 0.4339, 0.6492, 0.3274], ["H", "4f", 0.077, 0.0884, 0.8418], ["H", "4f", 0.1471, 0.163, 0.9915], ["H", "4f", 0.2575, 0.6055, 0.0495], ["H", "4f", 0.2649, 0.0773, 0.5125], ["H", "4f", 0.3628, 0.5688, 0.2879], ["O", "2e", 0.5399, 0.25, 0.128], ["O", "4f", 0.0983, 0.5595, 0.6834], ["N", "2e", 0.2584, 0.25, 0.5047], ["N", "2e", 0.8694, 0.25, 0.8461]], "relaxed_in": "r²SCAN+rVV10", "starting_structure": "a measured one from the Crystallography Open Database"}, "ground_state": {"method": "r²SCAN+rVV10", "program": "dft", "energy_above_hull_meV_per_atom": 284, "magnetic_order": "none"}, "notes_on_the_results": {"notes": ["Without the coupling, neither edge is a threefold level that lies clear of the other bands, so no split-off energy is given.", "The remaining notes are on the crystal's structure and ground state.", "Its volume ends 7% smaller than in the measured structure from which it began. The calculation leaves out thermal and zero-point expansion.", "In our tests on crystals of molecules, so narrow a gap in r²SCAN+rVV10 was typically 25 to 40% narrower than HSE06's, which may itself be too narrow."]}, "run_times": {"this_property": ["r²SCAN single point, 2 runs (52 atoms): 7 s (20 k-points) and 11 s (80 k-points) on 16 vCPUs (AMD EPYC).", "r²SCAN single point with band energies, 2 runs (52 atoms, 20 k-points): 7 s (bands at 5 k-points) and 27 s (bands at 80 k-points) on 16 vCPUs (AMD EPYC).", "r²SCAN+SOC single point with band energies (52 atoms, 20 k-points, with a search for the band edges over many further k-points): 21 s on 16 vCPUs (AMD EPYC).", "Together these used 19 vCPU-minutes."]}}